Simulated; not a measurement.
{"formula": "Y2Co2GeSiC", "space_group": "Cm", "property": "band gap", "method": {"name": "HSE06, without phonons or spin–orbit coupling", "program": "dft", "known_error": "In our tests HSE06 closed several narrow gaps, of up to 0.3 eV, and an optical one of 0.75 eV. A zero can also be false where the real crystal has a lower symmetry."}, "notes": ["The remaining notes are on the crystal's structure and ground state.", "r²SCAN puts the magnetic metals Cr, Fe and Co too low in energy beside many of their compounds, so one that has been made can seem unstable, most of all where that element is among its competing phases.", "r²SCAN can give a metal moments that are too large, or that the real one lacks, and can choose the wrong order."], "structure": {"cell": {"a": 10.654, "b": 3.904, "c": 6.812, "beta": 129.33}, "sites": [["Y", "2a", 0, 0, 0], ["Y", "2a", 0.121, 0, 0.5901], ["Co", "2a", 0.362, 0, 0.2011], ["Co", "2a", 0.7522, 0, 0.3733], ["Ge", "2a", 0.4033, 0, 0.5919], ["Si", "2a", 0.724, 0, 0.0076], ["C", "2a", 0.5586, 0, 0.2918]], "relaxed_in": "r²SCAN", "starting_structure": "a calculated one from the Open Quantum Materials Database"}, "values": {"band_gap_eV": 0.0, "sizes_of_the_largest_moments_within_atomic_spheres_μB": {"Co": 1.36}}, "ground_state": {"method": "r²SCAN", "program": "dft", "energy_above_hull_meV_per_atom": 25, "band_gap_eV": 0.0, "magnetic_order": "antiferromagnetic"}, "run_times": {"this_property": ["HSE06 single point with band energies (14 atoms, 96 k-points, bands at 9 k-points, spin-polarised): 1.9 min on 16 vCPUs (AMD EPYC).", "HSE06 single point (14 atoms, 96 k-points, spin-polarised): 88 s on 16 vCPUs (AMD EPYC).", "Together these used 54 vCPU-minutes."]}}